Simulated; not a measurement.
{"formula": "Ag2ZnSiO4", "space_group": "Pc", "property": "lattice thermal conductivity", "of": {"temperature_K": 300}, "method": {"name": "the phonons' Boltzmann equation with three-phonon, four-phonon and isotope scattering, and wave-like tunnelling between branches, on forces from r²SCAN", "program": "The DFT code, phono3py 4.13 and FourPhonon 1.3, with our own scripts for the force constants", "known_error": "In our tests near 300 K, some in PBEsol, crystals that were too anharmonic for this method or had imaginary modes came out at 0.3 to 4 times the measured value."}, "notes": ["Wavevectors q are in the reciprocal axes of the conventional cell.", "The remaining notes are on the crystal's structure and ground state.", "r²SCAN puts Cu's and Ag's filled d levels too high, so such a compound's gap is typically 0.8 to 1.5 eV too narrow, and can close."], "caution": "Some of these results are doubtful; see the notes after them.", "structure": {"cell": {"a": 5.467, "b": 5.456, "c": 8.774, "beta": 127.51}, "sites": [["Ag", "2a", 0, 0.1995, 0], ["Ag", "2a", 0.2197, 0.2981, 0.7356], ["Zn", "2a", 0.4809, 0.1914, 0.4924], ["Si", "2a", 0.7343, 0.3115, 0.2442], ["O", "2a", 0.0648, 0.2894, 0.2816], ["O", "2a", 0.4742, 0.1536, 0.0517], ["O", "2a", 0.6248, 0.4017, 0.7112], ["O", "2a", 0.7692, 0.2069, 0.4313]], "relaxed_in": "r²SCAN", "starting_structure": "a measured one from the Crystallography Open Database"}, "values": {"conductivity_W_per_m_K": null}, "ground_state": {"method": "r²SCAN", "program": "dft", "energy_above_hull_meV_per_atom": 15, "magnetic_order": "none"}, "notes_on_the_results": {"notes": ["The conductivity isn't settled, since at 300 K the calculated widths of its phonons are on average 8.4% of their frequencies, and we trust this perturbation theory only up to 8%. The fitted force constants give no imaginary phonon.", "The solution itself came to 0.65 W/(m K), as a mean over directions. That and the figures below may be far off, and count as no values. In our tests, crystals that were too anharmonic mostly came out at 0.4 to 0.9 times their measured conductivities, but CuI at 4 times. The force constants were fitted to the forces in 142 randomly displaced supercells, with Born charges found by perturbation theory with r²SCAN.", "By direction, the solution came to 0.68 W/(m K) along a, 0.52 along b and 0.71 along c, and its principal values are 0.52, 0.68 and 0.73. The lowest lies along b.", "The heat capacity is 2.45 MJ/(m³ K). In displacements as large as classical thermal motion's, the cubic forces are 18% of the harmonic ones. The strongest bonds set that figure, which says little of a loosely held atom. Over all the modes, most of which carry little heat, the phonons' widths are on average 8.4% of their frequencies. Four-phonon collisions make 37% of the scattering of those that carry the heat.", "Half of the heat is carried by phonons below 44 cm⁻¹, and nine tenths below 199, in a spectrum that reaches 954 and whose widest gap runs from 553 to 846. Half is carried by free paths of over 1.8 nm, in modes that hold 2.5% of the heat capacity. Half is carried by phonons that are faster than 1.3 km/s, and half by those that live longer than 1.6 ps. These medians follow whichever modes still carry the heat, so more scattering can raise them.", "By frequency, in steps of 50 cm⁻¹ from zero, the shares of the heat are 56, 23, 7, 4, 3, 2 and 1%, with 4% above 350. By branch, counted from the lowest at each wavevector, the first 6 carry 19, 27, 6, 3, 4 and 2%, and the other 42 together 40%.", "These are the 8 modes with the largest shares of the heat on this mesh of 405 wavevectors, each with its number of equivalent wavevectors, its frequency, speed and lifetime, and their joint share: branch 2 at q = (1/9, 0, 0), ×2, 18 cm⁻¹, 2.5 km/s, 11 ps, 4.1%; branch 2 at q = (0, 0, 1/5), ×2, 21 cm⁻¹, 2.1 km/s, 11 ps, 2.8%; branch 2 at q = (1/9, 0, −1/5), ×2, 17 cm⁻¹, 2.0 km/s, 12 ps, 2.6%; branch 3 at q = (0, 1/9, 0), ×2, 28 cm⁻¹, 3.5 km/s, 3.6 ps, 2.1%; branch 2 at q = (0, 1/9, 1/5), ×4, 24 cm⁻¹, 1.7 km/s, 5.9 ps, 1.6%; branch 2 at q = (1/9, 1/9, −1/5), ×4, 19 cm⁻¹, 1.8 km/s, 5.0 ps, 1.6%; branch 2 at q = (1/9, 1/9, 0), ×4, 21 cm⁻¹, 1.6 km/s, 5.7 ps, 1.5%; branch 5 at q = (1/9, 0, 0), ×2, 47 cm⁻¹, 3.7 km/s, 1.8 ps, 1.4%. The modes nearest Γ also stand for the longer waves that the mesh misses, so their shares, and those of the lowest frequencies, depend on the mesh. The four-phonon rates are sampled at random, so the lifetime and share of a mode that is scattered mostly that way can be far off.", "It would be 43% higher without four-phonon scattering, the same with one isotope of each element, and the same by relaxation times, which treat every collision as resisting the flow. Tunnelling between modes gives 50% of it, or 0.33 W/(m K), which is left out of the shares of the heat above. Tunnelling isn't calculated again for any figure in grains, with one isotope or without four-phonon scattering. Our own correction for the longest sound waves, which phono3py's mesh samples poorly, gives 6% of the conductivity. In grains of 100 nm, whose walls scatter every phonon, it is 0.63 W/(m K), or 97% as much.", "At 300 K its phonons are strongly damped. Heat then also shifts their frequencies, which is left out, and can change the value by a third or more.", "A separate calculation of its harmonic spectrum, by frozen waves, found no imaginary mode at its own wavevectors."]}, "run_times": {"this_property": ["Drawing of randomly displaced supercells: 2 s on 4 vCPUs (Intel Xeon).", "r²SCAN single point, 142 runs: from 8 s (48 atoms, 12 k-points) to 42 s (80 atoms, 18 k-points) on 16 vCPUs (AMD EPYC), summing to 36 min.", "r²SCAN single point, 4 runs (48 atoms, 9 k-points): 19 to 20 s each on 4 vCPUs (AMD EPYC), summing to 79 s.", "r²SCAN DFPT permittivity and Born charges with their ground state (16 atoms, 120 k-points, further k-points of its own for the field's response): 3.1 min on 4 vCPUs (AMD EPYC 9R45).", "phono3py and FourPhonon, phonon Boltzmann transport with three-phonon scattering and randomly sampled four-phonon processes, after a fit of force constants to given forces (16 atoms, 405 three-phonon q-points): 7.1 min on 16 vCPUs (Intel Xeon).", "Together these used 12 vCPU-hours."]}}